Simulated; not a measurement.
{"series": "on several surfaces: InCp binds at X–H and loses Cp as CpH", "what_changes": "the surface", "about": "These values are gathered from the members' own records, and the series may have further members that aren't given here. A pair of members is compared in the methods that have both. The methods disagree on it if two put it in opposite orders, each by more than any stated margin, and it's otherwise too close to tell if one is within that margin. Signs are counted likewise. A percentage is null where the mean size is within the margin. Agreement between methods doesn't show that they're right.", "quantities": [{"quantity": "the barrier from the lowest earlier minimum on the surface to the saddle, in eV", "methods_and_checks": [{"for": ["Si(100)-(2×1), with one H on each dimer atom"], "about": "Plane-wave PAW DFT on slabs in VASP 6.6.1, with no zero-point terms. A learned potential proposed the structures, r²SCAN+rVV10 converged them, and any other method is a single point on those. This sort of step hasn't been checked against measurements. Where 17 of our saddles' energies from the gas were set against experiments, mostly for small molecules on silicon and metals, r²SCAN+rVV10 was off by 0.38 eV on average (70% of their mean size), and too low in 16. On the same structures the error was 0.30 eV (55%) in rev-vdW-DF2, 0.28 eV (51%) in RPBE. These checks, and any counts of repeated searches, are from calculations in our DFT code, another code. On our DFT code's structures for 81 cases, VASP's barriers and energies differed from that code's by a mean 0.016 eV in r²SCAN+rVV10 (1.4% of their mean size), by 0.009 eV or less in HSE06-D3(BJ) and RPBE (under 1%), and by 0.031 eV in rev-vdW-DF2 (3%). In the 38 quickest of 64 cases that were repeated whole, r²SCAN+rVV10's values differed by a median 0.013 eV (1%). But three of those searches ended with another path or site, and had values up to fourfold, or 1.5 eV, apart. RPBE has no dispersion term, so can put a state that dispersion binds, as it does a large adsorbed molecule, far too high. The methods' agreement is therefore also counted without it. A value “on a cluster” is a hybrid's on the slab, corrected to the named method on a cluster that is cut from it, and so isn't independent of that hybrid's."}, {"for": ["amorphous InGaZnO₄ with 6.9 OH per nm²", "hydroxylated monoclinic HfO₂(-111), with 2.3 terminal OH and 2.3 bridging OH per nm²", "hydroxylated α-Al₂O₃(0001), with 15.3 bridging OH per nm²"], "about": "Plane-wave PAW DFT on slabs in VASP 6.6.1, with no zero-point terms. A learned potential proposed the structures, r²SCAN+rVV10 converged them, and any other method is a single point on those. This sort of step missed our check against measurements. Against 4 measured apparent activation energies, of silanes with silica's OH and of water with Al–CH₃, with zero-point terms added, r²SCAN+rVV10 was off by 0.27 eV on average (31% of their mean size), and too low in 2. On the same structures the error was 0.26 eV (30%) in HSE06-D3(BJ), 0.28 eV (33%) in rev-vdW-DF2, 0.48 eV (56%) in RPBE. Of 5 differences over 0.3 eV between those cases, r²SCAN+rVV10 had the right sign in 3, and was off by 0.45 eV (55%) on average. One reference was measured in supercritical CO₂, and one is our slope through two measured rates. No barrier of a metal precursor, or on a nitride, was checked. As a rough test of energies, one molecule's ligand exchanges in r²SCAN+rVV10 released this share of a whole cycle's measured heat, which includes the film's condensation: 72% for Al₂O₃. These checks, and any counts of repeated searches, are from calculations in our DFT code, another code. On our DFT code's structures for 81 cases, VASP's barriers and energies differed from that code's by a mean 0.016 eV in r²SCAN+rVV10 (1.4% of their mean size), by 0.009 eV or less in HSE06-D3(BJ) and RPBE (under 1%), and by 0.031 eV in rev-vdW-DF2 (3%). In the 38 quickest of 64 cases that were repeated whole, r²SCAN+rVV10's values differed by a median 0.013 eV (1%). But three of those searches ended with another path or site, and had values up to fourfold, or 1.5 eV, apart. RPBE has no dispersion term, so can put a state that dispersion binds, as it does a large adsorbed molecule, far too high. The methods' agreement is therefore also counted without it."}, {"for": ["α-cristobalite SiO₂(101) with 4.9 single silanols per nm²", "β-Si₃N₄(0001) with 6.0 NH₂ and 6.0 NH per nm²"], "about": "Plane-wave PAW DFT on slabs in VASP 6.6.1, with no zero-point terms. A learned potential proposed the structures, r²SCAN+rVV10 converged them, and any other method is a single point on those. This sort of step missed our check against measurements. Against 4 measured apparent activation energies, of silanes with silica's OH and of water with Al–CH₃, with zero-point terms added, r²SCAN+rVV10 was off by 0.27 eV on average (31% of their mean size), and too low in 2. On the same structures the error was 0.26 eV (30%) in HSE06-D3(BJ), 0.28 eV (33%) in rev-vdW-DF2, 0.48 eV (56%) in RPBE. Of 5 differences over 0.3 eV between those cases, r²SCAN+rVV10 had the right sign in 3, and was off by 0.45 eV (55%) on average. One reference was measured in supercritical CO₂, and one is our slope through two measured rates. No barrier of a metal precursor, or on a nitride, was checked. As a rough test of energies, one molecule's ligand exchanges in r²SCAN+rVV10 released this share of a whole cycle's measured heat, which includes the film's condensation: 72% for Al₂O₃. These checks, and any counts of repeated searches, are from calculations in our DFT code, another code. On our DFT code's structures for 81 cases, VASP's barriers and energies differed from that code's by a mean 0.016 eV in r²SCAN+rVV10 (1.4% of their mean size), by 0.009 eV or less in HSE06-D3(BJ) and RPBE (under 1%), and by 0.031 eV in rev-vdW-DF2 (3%). In the 38 quickest of 64 cases that were repeated whole, r²SCAN+rVV10's values differed by a median 0.013 eV (1%). But three of those searches ended with another path or site, and had values up to fourfold, or 1.5 eV, apart. RPBE has no dispersion term, so can put a state that dispersion binds, as it does a large adsorbed molecule, far too high. The methods' agreement is therefore also counted without it. A value “on a cluster” is a hybrid's on the slab, corrected to the named method on a cluster that is cut from it, and so isn't independent of that hybrid's."}], "members": [{"member": "Si(100)-(2×1), with one H on each dimer atom", "r²SCAN+rVV10": 1.21, "HSE06-D3(BJ)": 1.05, "rev-vdW-DF2": 1.08, "RPBE": 1.38, "ωB97M-V on a cluster": 1.51}, {"member": "amorphous InGaZnO₄ with 6.9 OH per nm²", "note": "Its own record lists a doubt. Its path starts with a bond already parted, so its barrier may be only a later part's. It lies at whichever site of one amorphous patch its own search chose, so a difference from another member can be that of their sites.", "r²SCAN+rVV10": 0.8, "HSE06-D3(BJ)": 0.76, "rev-vdW-DF2": 0.57, "RPBE": 0.12}, {"member": "hydroxylated monoclinic HfO₂(-111), with 2.3 terminal OH and 2.3 bridging OH per nm²", "note": "Its own record lists a doubt.", "r²SCAN+rVV10": 0.77, "HSE06-D3(BJ)": 0.84, "rev-vdW-DF2": 0.7, "RPBE": 0.79}, {"member": "hydroxylated α-Al₂O₃(0001), with 15.3 bridging OH per nm²", "r²SCAN+rVV10": 1.23, "HSE06-D3(BJ)": 1.33, "rev-vdW-DF2": 1.18, "RPBE": 1.52}, {"member": "α-cristobalite SiO₂(101) with 4.9 single silanols per nm²", "r²SCAN+rVV10": 0.74, "CCSD(T) on a cluster": 0.96, "HSE06-D3(BJ)": 0.8, "rev-vdW-DF2": 0.7, "RPBE": 0.81, "ωB97M-V on a cluster": 0.94}, {"member": "β-Si₃N₄(0001) with 6.0 NH₂ and 6.0 NH per nm²", "r²SCAN+rVV10": 1.15, "HSE06-D3(BJ)": 1.16, "rev-vdW-DF2": 1.12, "RPBE": 1.48, "ωB97M-V on a cluster": 1.32}], "agreement": {"margin": 0.03, "all methods but RPBE and ωB97M-V on a cluster and CCSD(T) on a cluster": {"on_each_member's_sign": {"agree": 6, "disagree": 0}, "on_each_pair's_order": {"agree": 10, "disagree": 2, "too_close_to_tell": 3}}, "all methods": {"on_each_member's_sign": {"agree": 6, "disagree": 0}, "on_each_pair's_order": {"agree": 10, "disagree": 2, "too_close_to_tell": 3}}, "HSE06-D3(BJ) against r²SCAN+rVV10": {"on_each_member's_sign": {"agree": 6, "disagree": 0}, "on_each_pair's_order": {"agree": 10, "disagree": 2, "too_close_to_tell": 3}, "mean_difference": 0.00667, "mean_absolute_difference_as_percent_of_the_mean_size": 7.5, "mean_absolute_difference_in_changes_between_members_as_percent_of_their_mean_size": 40.8}, "rev-vdW-DF2 against r²SCAN+rVV10": {"on_each_member's_sign": {"agree": 6, "disagree": 0}, "on_each_pair's_order": {"agree": 10, "disagree": 2, "too_close_to_tell": 3}, "mean_difference": -0.0917, "mean_absolute_difference_as_percent_of_the_mean_size": 9.3, "mean_absolute_difference_in_changes_between_members_as_percent_of_their_mean_size": 31.3}, "RPBE against r²SCAN+rVV10": {"on_each_member's_sign": {"agree": 6, "disagree": 0}, "on_each_pair's_order": {"agree": 10, "disagree": 2, "too_close_to_tell": 3}, "mean_difference": 0.0333, "mean_absolute_difference_as_percent_of_the_mean_size": 26.4, "mean_absolute_difference_in_changes_between_members_as_percent_of_their_mean_size": 144.7}, "ωB97M-V on a cluster against r²SCAN+rVV10": {"on_each_member's_sign": {"agree": 3, "disagree": 0}, "on_each_pair's_order": {"agree": 3, "disagree": 0}, "mean_difference": 0.223, "mean_absolute_difference_as_percent_of_the_mean_size": 21.6, "mean_absolute_difference_in_changes_between_members_as_percent_of_their_mean_size": 27.7}}}, {"quantity": "the largest rise on the whole way from the reactants to the products, any desorption included, in eV", "methods_and_checks": [{"for": ["Si(100)-(2×1), with one H on each dimer atom"], "about": "Plane-wave PAW DFT on slabs in VASP 6.6.1, with no zero-point terms. A learned potential proposed the structures, r²SCAN+rVV10 converged them, and any other method is a single point on those. This sort of step hasn't been checked against measurements. Where 17 of our saddles' energies from the gas were set against experiments, mostly for small molecules on silicon and metals, r²SCAN+rVV10 was off by 0.38 eV on average (70% of their mean size), and too low in 16. On the same structures the error was 0.30 eV (55%) in rev-vdW-DF2, 0.28 eV (51%) in RPBE. These checks, and any counts of repeated searches, are from calculations in our DFT code, another code. On our DFT code's structures for 81 cases, VASP's barriers and energies differed from that code's by a mean 0.016 eV in r²SCAN+rVV10 (1.4% of their mean size), by 0.009 eV or less in HSE06-D3(BJ) and RPBE (under 1%), and by 0.031 eV in rev-vdW-DF2 (3%). In the 38 quickest of 64 cases that were repeated whole, r²SCAN+rVV10's values differed by a median 0.013 eV (1%). But three of those searches ended with another path or site, and had values up to fourfold, or 1.5 eV, apart. RPBE has no dispersion term, so can put a state that dispersion binds, as it does a large adsorbed molecule, far too high. The methods' agreement is therefore also counted without it. A value “on a cluster” is a hybrid's on the slab, corrected to the named method on a cluster that is cut from it, and so isn't independent of that hybrid's."}, {"for": ["amorphous InGaZnO₄ with 6.9 OH per nm²", "hydroxylated monoclinic HfO₂(-111), with 2.3 terminal OH and 2.3 bridging OH per nm²", "hydroxylated α-Al₂O₃(0001), with 15.3 bridging OH per nm²"], "about": "Plane-wave PAW DFT on slabs in VASP 6.6.1, with no zero-point terms. A learned potential proposed the structures, r²SCAN+rVV10 converged them, and any other method is a single point on those. This sort of step missed our check against measurements. Against 4 measured apparent activation energies, of silanes with silica's OH and of water with Al–CH₃, with zero-point terms added, r²SCAN+rVV10 was off by 0.27 eV on average (31% of their mean size), and too low in 2. On the same structures the error was 0.26 eV (30%) in HSE06-D3(BJ), 0.28 eV (33%) in rev-vdW-DF2, 0.48 eV (56%) in RPBE. Of 5 differences over 0.3 eV between those cases, r²SCAN+rVV10 had the right sign in 3, and was off by 0.45 eV (55%) on average. One reference was measured in supercritical CO₂, and one is our slope through two measured rates. No barrier of a metal precursor, or on a nitride, was checked. As a rough test of energies, one molecule's ligand exchanges in r²SCAN+rVV10 released this share of a whole cycle's measured heat, which includes the film's condensation: 72% for Al₂O₃. These checks, and any counts of repeated searches, are from calculations in our DFT code, another code. On our DFT code's structures for 81 cases, VASP's barriers and energies differed from that code's by a mean 0.016 eV in r²SCAN+rVV10 (1.4% of their mean size), by 0.009 eV or less in HSE06-D3(BJ) and RPBE (under 1%), and by 0.031 eV in rev-vdW-DF2 (3%). In the 38 quickest of 64 cases that were repeated whole, r²SCAN+rVV10's values differed by a median 0.013 eV (1%). But three of those searches ended with another path or site, and had values up to fourfold, or 1.5 eV, apart. RPBE has no dispersion term, so can put a state that dispersion binds, as it does a large adsorbed molecule, far too high. The methods' agreement is therefore also counted without it."}, {"for": ["α-cristobalite SiO₂(101) with 4.9 single silanols per nm²", "β-Si₃N₄(0001) with 6.0 NH₂ and 6.0 NH per nm²"], "about": "Plane-wave PAW DFT on slabs in VASP 6.6.1, with no zero-point terms. A learned potential proposed the structures, r²SCAN+rVV10 converged them, and any other method is a single point on those. This sort of step missed our check against measurements. Against 4 measured apparent activation energies, of silanes with silica's OH and of water with Al–CH₃, with zero-point terms added, r²SCAN+rVV10 was off by 0.27 eV on average (31% of their mean size), and too low in 2. On the same structures the error was 0.26 eV (30%) in HSE06-D3(BJ), 0.28 eV (33%) in rev-vdW-DF2, 0.48 eV (56%) in RPBE. Of 5 differences over 0.3 eV between those cases, r²SCAN+rVV10 had the right sign in 3, and was off by 0.45 eV (55%) on average. One reference was measured in supercritical CO₂, and one is our slope through two measured rates. No barrier of a metal precursor, or on a nitride, was checked. As a rough test of energies, one molecule's ligand exchanges in r²SCAN+rVV10 released this share of a whole cycle's measured heat, which includes the film's condensation: 72% for Al₂O₃. These checks, and any counts of repeated searches, are from calculations in our DFT code, another code. On our DFT code's structures for 81 cases, VASP's barriers and energies differed from that code's by a mean 0.016 eV in r²SCAN+rVV10 (1.4% of their mean size), by 0.009 eV or less in HSE06-D3(BJ) and RPBE (under 1%), and by 0.031 eV in rev-vdW-DF2 (3%). In the 38 quickest of 64 cases that were repeated whole, r²SCAN+rVV10's values differed by a median 0.013 eV (1%). But three of those searches ended with another path or site, and had values up to fourfold, or 1.5 eV, apart. RPBE has no dispersion term, so can put a state that dispersion binds, as it does a large adsorbed molecule, far too high. The methods' agreement is therefore also counted without it. A value “on a cluster” is a hybrid's on the slab, corrected to the named method on a cluster that is cut from it, and so isn't independent of that hybrid's."}], "members": [{"member": "Si(100)-(2×1), with one H on each dimer atom", "r²SCAN+rVV10": 1.21, "HSE06-D3(BJ)": 1.05, "rev-vdW-DF2": 1.08, "RPBE": 1.62, "ωB97M-V on a cluster": 1.51}, {"member": "amorphous InGaZnO₄ with 6.9 OH per nm²", "note": "Its own record lists a doubt. Its path starts with a bond already parted, so its barrier may be only a later part's. It lies at whichever site of one amorphous patch its own search chose, so a difference from another member can be that of their sites.", "r²SCAN+rVV10": 0.83, "HSE06-D3(BJ)": 0.76, "rev-vdW-DF2": 0.57, "RPBE": 0.81}, {"member": "hydroxylated monoclinic HfO₂(-111), with 2.3 terminal OH and 2.3 bridging OH per nm²", "note": "Its own record lists a doubt.", "r²SCAN+rVV10": 0.85, "HSE06-D3(BJ)": 0.95, "rev-vdW-DF2": 0.71, "RPBE": 1.12}, {"member": "hydroxylated α-Al₂O₃(0001), with 15.3 bridging OH per nm²", "r²SCAN+rVV10": 1.23, "HSE06-D3(BJ)": 1.33, "rev-vdW-DF2": 1.18, "RPBE": 1.81}, {"member": "α-cristobalite SiO₂(101) with 4.9 single silanols per nm²", "r²SCAN+rVV10": 0.75, "CCSD(T) on a cluster": 0.96, "HSE06-D3(BJ)": 0.8, "rev-vdW-DF2": 0.7, "RPBE": 0.92, "ωB97M-V on a cluster": 0.94}, {"member": "β-Si₃N₄(0001) with 6.0 NH₂ and 6.0 NH per nm²", "r²SCAN+rVV10": 1.37, "HSE06-D3(BJ)": 1.33, "rev-vdW-DF2": 1.27, "RPBE": 1.72, "ωB97M-V on a cluster": 1.32}], "agreement": {"margin": 0.03, "all methods but RPBE and ωB97M-V on a cluster and CCSD(T) on a cluster": {"on_each_member's_sign": {"agree": 6, "disagree": 0}, "on_each_pair's_order": {"agree": 10, "disagree": 1, "too_close_to_tell": 4}}, "all methods": {"on_each_member's_sign": {"agree": 6, "disagree": 0}, "on_each_pair's_order": {"agree": 9, "disagree": 3, "too_close_to_tell": 3}}, "HSE06-D3(BJ) against r²SCAN+rVV10": {"on_each_member's_sign": {"agree": 6, "disagree": 0}, "on_each_pair's_order": {"agree": 11, "disagree": 1, "too_close_to_tell": 3}, "mean_difference": -0.00333, "mean_absolute_difference_as_percent_of_the_mean_size": 8.3, "mean_absolute_difference_in_changes_between_members_as_percent_of_their_mean_size": 40.8}, "rev-vdW-DF2 against r²SCAN+rVV10": {"on_each_member's_sign": {"agree": 6, "disagree": 0}, "on_each_pair's_order": {"agree": 11, "disagree": 1, "too_close_to_tell": 3}, "mean_difference": -0.122, "mean_absolute_difference_as_percent_of_the_mean_size": 11.7, "mean_absolute_difference_in_changes_between_members_as_percent_of_their_mean_size": 29.0}, "RPBE against r²SCAN+rVV10": {"on_each_member's_sign": {"agree": 6, "disagree": 0}, "on_each_pair's_order": {"agree": 11, "disagree": 2, "too_close_to_tell": 2}, "mean_difference": 0.293, "mean_absolute_difference_as_percent_of_the_mean_size": 28.8, "mean_absolute_difference_in_changes_between_members_as_percent_of_their_mean_size": 81.5}, "ωB97M-V on a cluster against r²SCAN+rVV10": {"on_each_member's_sign": {"agree": 3, "disagree": 0}, "on_each_pair's_order": {"agree": 2, "disagree": 1}, "mean_difference": 0.147, "mean_absolute_difference_as_percent_of_the_mean_size": 16.2, "mean_absolute_difference_in_changes_between_members_as_percent_of_their_mean_size": 56.5}}}, {"quantity": "the saddle's energy from the gas, in eV", "methods_and_checks": [{"for": ["Si(100)-(2×1), with one H on each dimer atom"], "about": "Plane-wave PAW DFT on slabs in VASP 6.6.1, with no zero-point terms. A learned potential proposed the structures, r²SCAN+rVV10 converged them, and any other method is a single point on those. This sort of step hasn't been checked against measurements. Where 17 of our saddles' energies from the gas were set against experiments, mostly for small molecules on silicon and metals, r²SCAN+rVV10 was off by 0.38 eV on average (70% of their mean size), and too low in 16. On the same structures the error was 0.30 eV (55%) in rev-vdW-DF2, 0.28 eV (51%) in RPBE. These checks, and any counts of repeated searches, are from calculations in our DFT code, another code. On our DFT code's structures for 81 cases, VASP's barriers and energies differed from that code's by a mean 0.016 eV in r²SCAN+rVV10 (1.4% of their mean size), by 0.009 eV or less in HSE06-D3(BJ) and RPBE (under 1%), and by 0.031 eV in rev-vdW-DF2 (3%). In the 38 quickest of 64 cases that were repeated whole, r²SCAN+rVV10's values differed by a median 0.013 eV (1%). But three of those searches ended with another path or site, and had values up to fourfold, or 1.5 eV, apart. RPBE has no dispersion term, so can put a state that dispersion binds, as it does a large adsorbed molecule, far too high. The methods' agreement is therefore also counted without it. A value “on a cluster” is a hybrid's on the slab, corrected to the named method on a cluster that is cut from it, and so isn't independent of that hybrid's."}, {"for": ["amorphous InGaZnO₄ with 6.9 OH per nm²", "hydroxylated monoclinic HfO₂(-111), with 2.3 terminal OH and 2.3 bridging OH per nm²", "hydroxylated α-Al₂O₃(0001), with 15.3 bridging OH per nm²"], "about": "Plane-wave PAW DFT on slabs in VASP 6.6.1, with no zero-point terms. A learned potential proposed the structures, r²SCAN+rVV10 converged them, and any other method is a single point on those. This sort of step missed our check against measurements. Against 4 measured apparent activation energies, of silanes with silica's OH and of water with Al–CH₃, with zero-point terms added, r²SCAN+rVV10 was off by 0.27 eV on average (31% of their mean size), and too low in 2. On the same structures the error was 0.26 eV (30%) in HSE06-D3(BJ), 0.28 eV (33%) in rev-vdW-DF2, 0.48 eV (56%) in RPBE. Of 5 differences over 0.3 eV between those cases, r²SCAN+rVV10 had the right sign in 3, and was off by 0.45 eV (55%) on average. One reference was measured in supercritical CO₂, and one is our slope through two measured rates. No barrier of a metal precursor, or on a nitride, was checked. As a rough test of energies, one molecule's ligand exchanges in r²SCAN+rVV10 released this share of a whole cycle's measured heat, which includes the film's condensation: 72% for Al₂O₃. These checks, and any counts of repeated searches, are from calculations in our DFT code, another code. On our DFT code's structures for 81 cases, VASP's barriers and energies differed from that code's by a mean 0.016 eV in r²SCAN+rVV10 (1.4% of their mean size), by 0.009 eV or less in HSE06-D3(BJ) and RPBE (under 1%), and by 0.031 eV in rev-vdW-DF2 (3%). In the 38 quickest of 64 cases that were repeated whole, r²SCAN+rVV10's values differed by a median 0.013 eV (1%). But three of those searches ended with another path or site, and had values up to fourfold, or 1.5 eV, apart. RPBE has no dispersion term, so can put a state that dispersion binds, as it does a large adsorbed molecule, far too high. The methods' agreement is therefore also counted without it."}, {"for": ["α-cristobalite SiO₂(101) with 4.9 single silanols per nm²", "β-Si₃N₄(0001) with 6.0 NH₂ and 6.0 NH per nm²"], "about": "Plane-wave PAW DFT on slabs in VASP 6.6.1, with no zero-point terms. A learned potential proposed the structures, r²SCAN+rVV10 converged them, and any other method is a single point on those. This sort of step missed our check against measurements. Against 4 measured apparent activation energies, of silanes with silica's OH and of water with Al–CH₃, with zero-point terms added, r²SCAN+rVV10 was off by 0.27 eV on average (31% of their mean size), and too low in 2. On the same structures the error was 0.26 eV (30%) in HSE06-D3(BJ), 0.28 eV (33%) in rev-vdW-DF2, 0.48 eV (56%) in RPBE. Of 5 differences over 0.3 eV between those cases, r²SCAN+rVV10 had the right sign in 3, and was off by 0.45 eV (55%) on average. One reference was measured in supercritical CO₂, and one is our slope through two measured rates. No barrier of a metal precursor, or on a nitride, was checked. As a rough test of energies, one molecule's ligand exchanges in r²SCAN+rVV10 released this share of a whole cycle's measured heat, which includes the film's condensation: 72% for Al₂O₃. These checks, and any counts of repeated searches, are from calculations in our DFT code, another code. On our DFT code's structures for 81 cases, VASP's barriers and energies differed from that code's by a mean 0.016 eV in r²SCAN+rVV10 (1.4% of their mean size), by 0.009 eV or less in HSE06-D3(BJ) and RPBE (under 1%), and by 0.031 eV in rev-vdW-DF2 (3%). In the 38 quickest of 64 cases that were repeated whole, r²SCAN+rVV10's values differed by a median 0.013 eV (1%). But three of those searches ended with another path or site, and had values up to fourfold, or 1.5 eV, apart. RPBE has no dispersion term, so can put a state that dispersion binds, as it does a large adsorbed molecule, far too high. The methods' agreement is therefore also counted without it. A value “on a cluster” is a hybrid's on the slab, corrected to the named method on a cluster that is cut from it, and so isn't independent of that hybrid's."}], "members": [{"member": "Si(100)-(2×1), with one H on each dimer atom", "r²SCAN+rVV10": 0.88, "HSE06-D3(BJ)": 0.62, "rev-vdW-DF2": 0.75, "RPBE": 1.62, "ωB97M-V on a cluster": 1.12}, {"member": "amorphous InGaZnO₄ with 6.9 OH per nm²", "note": "Its own record lists a doubt. Its path starts with a bond already parted, so its barrier may be only a later part's. It lies at whichever site of one amorphous patch its own search chose, so a difference from another member can be that of their sites.", "r²SCAN+rVV10": -0.26, "HSE06-D3(BJ)": -0.16, "rev-vdW-DF2": -0.21, "RPBE": 0.81}, {"member": "hydroxylated monoclinic HfO₂(-111), with 2.3 terminal OH and 2.3 bridging OH per nm²", "note": "Its own record lists a doubt.", "r²SCAN+rVV10": -0.11, "HSE06-D3(BJ)": -0.1, "rev-vdW-DF2": -0.01, "RPBE": 1.12}, {"member": "hydroxylated α-Al₂O₃(0001), with 15.3 bridging OH per nm²", "r²SCAN+rVV10": 0.67, "HSE06-D3(BJ)": 0.65, "rev-vdW-DF2": 0.7, "RPBE": 1.81}, {"member": "α-cristobalite SiO₂(101) with 4.9 single silanols per nm²", "r²SCAN+rVV10": 0.1, "CCSD(T) on a cluster": 0.28, "HSE06-D3(BJ)": 0.13, "rev-vdW-DF2": 0.13, "RPBE": 0.92, "ωB97M-V on a cluster": 0.26}, {"member": "β-Si₃N₄(0001) with 6.0 NH₂ and 6.0 NH per nm²", "r²SCAN+rVV10": 0.71, "HSE06-D3(BJ)": 0.63, "rev-vdW-DF2": 0.74, "RPBE": 1.72, "ωB97M-V on a cluster": 0.82}], "agreement": {"margin": 0.03, "all methods but RPBE and ωB97M-V on a cluster and CCSD(T) on a cluster": {"on_each_member's_sign": {"agree": 5, "disagree": 0, "too_close_to_tell": 1}, "on_each_pair's_order": {"agree": 12, "disagree": 0, "too_close_to_tell": 3}}, "all methods": {"on_each_member's_sign": {"agree": 4, "disagree": 2}, "on_each_pair's_order": {"agree": 11, "disagree": 4}}, "HSE06-D3(BJ) against r²SCAN+rVV10": {"on_each_member's_sign": {"agree": 6, "disagree": 0}, "on_each_pair's_order": {"agree": 12, "disagree": 0, "too_close_to_tell": 3}, "mean_difference": -0.0367, "mean_absolute_difference_as_percent_of_the_mean_size": 18.3, "mean_absolute_difference_in_changes_between_members_as_percent_of_their_mean_size": 24.7}, "rev-vdW-DF2 against r²SCAN+rVV10": {"on_each_member's_sign": {"agree": 5, "disagree": 0, "too_close_to_tell": 1}, "on_each_pair's_order": {"agree": 14, "disagree": 0, "too_close_to_tell": 1}, "mean_difference": 0.0183, "mean_absolute_difference_as_percent_of_the_mean_size": 13.6, "mean_absolute_difference_in_changes_between_members_as_percent_of_their_mean_size": 13.9}, "RPBE against r²SCAN+rVV10": {"on_each_member's_sign": {"agree": 4, "disagree": 2}, "on_each_pair's_order": {"agree": 11, "disagree": 4}, "mean_difference": 1.0, "mean_absolute_difference_as_percent_of_the_mean_size": 220.1, "mean_absolute_difference_in_changes_between_members_as_percent_of_their_mean_size": 39.7}, "ωB97M-V on a cluster against r²SCAN+rVV10": {"on_each_member's_sign": {"agree": 3, "disagree": 0}, "on_each_pair's_order": {"agree": 3, "disagree": 0}, "mean_difference": 0.17, "mean_absolute_difference_as_percent_of_the_mean_size": 30.2, "mean_absolute_difference_in_changes_between_members_as_percent_of_their_mean_size": 16.7}}}, {"quantity": "the adsorption energy, in eV", "methods_and_checks": [{"for": ["Si(100)-(2×1), with one H on each dimer atom"], "about": "Plane-wave PAW DFT on slabs in VASP 6.6.1, with no zero-point terms. A learned potential proposed the structures, r²SCAN+rVV10 converged them, and any other method is a single point on those. This sort of step hasn't been checked against measurements. Where 17 of our saddles' energies from the gas were set against experiments, mostly for small molecules on silicon and metals, r²SCAN+rVV10 was off by 0.38 eV on average (70% of their mean size), and too low in 16. On the same structures the error was 0.30 eV (55%) in rev-vdW-DF2, 0.28 eV (51%) in RPBE. These checks, and any counts of repeated searches, are from calculations in our DFT code, another code. On our DFT code's structures for 81 cases, VASP's barriers and energies differed from that code's by a mean 0.016 eV in r²SCAN+rVV10 (1.4% of their mean size), by 0.009 eV or less in HSE06-D3(BJ) and RPBE (under 1%), and by 0.031 eV in rev-vdW-DF2 (3%). In the 38 quickest of 64 cases that were repeated whole, r²SCAN+rVV10's values differed by a median 0.013 eV (1%). But three of those searches ended with another path or site, and had values up to fourfold, or 1.5 eV, apart. RPBE has no dispersion term, so can put a state that dispersion binds, as it does a large adsorbed molecule, far too high. The methods' agreement is therefore also counted without it. A value “on a cluster” is a hybrid's on the slab, corrected to the named method on a cluster that is cut from it, and so isn't independent of that hybrid's."}, {"for": ["amorphous InGaZnO₄ with 6.9 OH per nm²", "hydroxylated monoclinic HfO₂(-111), with 2.3 terminal OH and 2.3 bridging OH per nm²", "hydroxylated α-Al₂O₃(0001), with 15.3 bridging OH per nm²"], "about": "Plane-wave PAW DFT on slabs in VASP 6.6.1, with no zero-point terms. A learned potential proposed the structures, r²SCAN+rVV10 converged them, and any other method is a single point on those. This sort of step missed our check against measurements. Against 4 measured apparent activation energies, of silanes with silica's OH and of water with Al–CH₃, with zero-point terms added, r²SCAN+rVV10 was off by 0.27 eV on average (31% of their mean size), and too low in 2. On the same structures the error was 0.26 eV (30%) in HSE06-D3(BJ), 0.28 eV (33%) in rev-vdW-DF2, 0.48 eV (56%) in RPBE. Of 5 differences over 0.3 eV between those cases, r²SCAN+rVV10 had the right sign in 3, and was off by 0.45 eV (55%) on average. One reference was measured in supercritical CO₂, and one is our slope through two measured rates. No barrier of a metal precursor, or on a nitride, was checked. As a rough test of energies, one molecule's ligand exchanges in r²SCAN+rVV10 released this share of a whole cycle's measured heat, which includes the film's condensation: 72% for Al₂O₃. These checks, and any counts of repeated searches, are from calculations in our DFT code, another code. On our DFT code's structures for 81 cases, VASP's barriers and energies differed from that code's by a mean 0.016 eV in r²SCAN+rVV10 (1.4% of their mean size), by 0.009 eV or less in HSE06-D3(BJ) and RPBE (under 1%), and by 0.031 eV in rev-vdW-DF2 (3%). In the 38 quickest of 64 cases that were repeated whole, r²SCAN+rVV10's values differed by a median 0.013 eV (1%). But three of those searches ended with another path or site, and had values up to fourfold, or 1.5 eV, apart. RPBE has no dispersion term, so can put a state that dispersion binds, as it does a large adsorbed molecule, far too high. The methods' agreement is therefore also counted without it."}, {"for": ["α-cristobalite SiO₂(101) with 4.9 single silanols per nm²", "β-Si₃N₄(0001) with 6.0 NH₂ and 6.0 NH per nm²"], "about": "Plane-wave PAW DFT on slabs in VASP 6.6.1, with no zero-point terms. A learned potential proposed the structures, r²SCAN+rVV10 converged them, and any other method is a single point on those. This sort of step missed our check against measurements. Against 4 measured apparent activation energies, of silanes with silica's OH and of water with Al–CH₃, with zero-point terms added, r²SCAN+rVV10 was off by 0.27 eV on average (31% of their mean size), and too low in 2. On the same structures the error was 0.26 eV (30%) in HSE06-D3(BJ), 0.28 eV (33%) in rev-vdW-DF2, 0.48 eV (56%) in RPBE. Of 5 differences over 0.3 eV between those cases, r²SCAN+rVV10 had the right sign in 3, and was off by 0.45 eV (55%) on average. One reference was measured in supercritical CO₂, and one is our slope through two measured rates. No barrier of a metal precursor, or on a nitride, was checked. As a rough test of energies, one molecule's ligand exchanges in r²SCAN+rVV10 released this share of a whole cycle's measured heat, which includes the film's condensation: 72% for Al₂O₃. These checks, and any counts of repeated searches, are from calculations in our DFT code, another code. On our DFT code's structures for 81 cases, VASP's barriers and energies differed from that code's by a mean 0.016 eV in r²SCAN+rVV10 (1.4% of their mean size), by 0.009 eV or less in HSE06-D3(BJ) and RPBE (under 1%), and by 0.031 eV in rev-vdW-DF2 (3%). In the 38 quickest of 64 cases that were repeated whole, r²SCAN+rVV10's values differed by a median 0.013 eV (1%). But three of those searches ended with another path or site, and had values up to fourfold, or 1.5 eV, apart. RPBE has no dispersion term, so can put a state that dispersion binds, as it does a large adsorbed molecule, far too high. The methods' agreement is therefore also counted without it. A value “on a cluster” is a hybrid's on the slab, corrected to the named method on a cluster that is cut from it, and so isn't independent of that hybrid's."}], "members": [{"member": "Si(100)-(2×1), with one H on each dimer atom", "r²SCAN+rVV10": -0.33, "HSE06-D3(BJ)": -0.43, "rev-vdW-DF2": -0.33, "RPBE": 0.24, "ωB97M-V on a cluster": -0.39}, {"member": "amorphous InGaZnO₄ with 6.9 OH per nm²", "note": "Its own record lists a doubt. In its adsorbed state a ligand has slipped on its centre. Its path starts with a bond already parted, so its barrier may be only a later part's. It lies at whichever site of one amorphous patch its own search chose, so a difference from another member can be that of their sites.", "r²SCAN+rVV10": -1.06, "HSE06-D3(BJ)": -0.92, "rev-vdW-DF2": -0.78, "RPBE": 0.69}, {"member": "hydroxylated monoclinic HfO₂(-111), with 2.3 terminal OH and 2.3 bridging OH per nm²", "note": "Its own record lists a doubt.", "r²SCAN+rVV10": -0.88, "HSE06-D3(BJ)": -0.93, "rev-vdW-DF2": -0.72, "RPBE": 0.32}, {"member": "hydroxylated α-Al₂O₃(0001), with 15.3 bridging OH per nm²", "r²SCAN+rVV10": -0.55, "HSE06-D3(BJ)": -0.68, "rev-vdW-DF2": -0.48, "RPBE": 0.28}, {"member": "α-cristobalite SiO₂(101) with 4.9 single silanols per nm²", "r²SCAN+rVV10": -0.64, "CCSD(T) on a cluster": -0.68, "HSE06-D3(BJ)": -0.67, "rev-vdW-DF2": -0.57, "RPBE": 0.11, "ωB97M-V on a cluster": -0.67}, {"member": "β-Si₃N₄(0001) with 6.0 NH₂ and 6.0 NH per nm²", "r²SCAN+rVV10": -0.43, "HSE06-D3(BJ)": -0.53, "rev-vdW-DF2": -0.38, "RPBE": 0.24, "ωB97M-V on a cluster": -0.51}], "agreement": {"margin": 0.03, "all methods but RPBE and ωB97M-V on a cluster and CCSD(T) on a cluster": {"on_each_member's_sign": {"agree": 6, "disagree": 0}, "on_each_pair's_order": {"agree": 13, "disagree": 0, "too_close_to_tell": 2}}, "all methods": {"on_each_member's_sign": {"agree": 0, "disagree": 6}, "on_each_pair's_order": {"agree": 2, "disagree": 11, "too_close_to_tell": 2}}, "HSE06-D3(BJ) against r²SCAN+rVV10": {"on_each_member's_sign": {"agree": 6, "disagree": 0}, "on_each_pair's_order": {"agree": 13, "disagree": 0, "too_close_to_tell": 2}, "mean_difference": -0.045, "mean_absolute_difference_as_percent_of_the_mean_size": 14.1, "mean_absolute_difference_in_changes_between_members_as_percent_of_their_mean_size": 31.6}, "rev-vdW-DF2 against r²SCAN+rVV10": {"on_each_member's_sign": {"agree": 6, "disagree": 0}, "on_each_pair's_order": {"agree": 15, "disagree": 0}, "mean_difference": 0.105, "mean_absolute_difference_as_percent_of_the_mean_size": 16.2, "mean_absolute_difference_in_changes_between_members_as_percent_of_their_mean_size": 34.0}, "RPBE against r²SCAN+rVV10": {"on_each_member's_sign": {"agree": 0, "disagree": 6}, "on_each_pair's_order": {"agree": 3, "disagree": 11, "too_close_to_tell": 1}, "mean_difference": 0.962, "mean_absolute_difference_as_percent_of_the_mean_size": 148.3, "mean_absolute_difference_in_changes_between_members_as_percent_of_their_mean_size": 148.7}, "ωB97M-V on a cluster against r²SCAN+rVV10": {"on_each_member's_sign": {"agree": 3, "disagree": 0}, "on_each_pair's_order": {"agree": 3, "disagree": 0}, "mean_difference": -0.0567, "mean_absolute_difference_as_percent_of_the_mean_size": 12.1, "mean_absolute_difference_in_changes_between_members_as_percent_of_their_mean_size": 16.1}}}, {"quantity": "the reaction energy, in eV", "methods_and_checks": [{"for": ["Si(100)-(2×1), with one H on each dimer atom"], "about": "Plane-wave PAW DFT on slabs in VASP 6.6.1, with no zero-point terms. A learned potential proposed the structures, r²SCAN+rVV10 converged them, and any other method is a single point on those. This sort of step hasn't been checked against measurements. Where 17 of our saddles' energies from the gas were set against experiments, mostly for small molecules on silicon and metals, r²SCAN+rVV10 was off by 0.38 eV on average (70% of their mean size), and too low in 16. On the same structures the error was 0.30 eV (55%) in rev-vdW-DF2, 0.28 eV (51%) in RPBE. These checks, and any counts of repeated searches, are from calculations in our DFT code, another code. On our DFT code's structures for 81 cases, VASP's barriers and energies differed from that code's by a mean 0.016 eV in r²SCAN+rVV10 (1.4% of their mean size), by 0.009 eV or less in HSE06-D3(BJ) and RPBE (under 1%), and by 0.031 eV in rev-vdW-DF2 (3%). In the 38 quickest of 64 cases that were repeated whole, r²SCAN+rVV10's values differed by a median 0.013 eV (1%). But three of those searches ended with another path or site, and had values up to fourfold, or 1.5 eV, apart. RPBE has no dispersion term, so can put a state that dispersion binds, as it does a large adsorbed molecule, far too high. The methods' agreement is therefore also counted without it. A value “on a cluster” is a hybrid's on the slab, corrected to the named method on a cluster that is cut from it, and so isn't independent of that hybrid's."}, {"for": ["amorphous InGaZnO₄ with 6.9 OH per nm²", "hydroxylated monoclinic HfO₂(-111), with 2.3 terminal OH and 2.3 bridging OH per nm²", "hydroxylated α-Al₂O₃(0001), with 15.3 bridging OH per nm²"], "about": "Plane-wave PAW DFT on slabs in VASP 6.6.1, with no zero-point terms. A learned potential proposed the structures, r²SCAN+rVV10 converged them, and any other method is a single point on those. This sort of step missed our check against measurements. Against 4 measured apparent activation energies, of silanes with silica's OH and of water with Al–CH₃, with zero-point terms added, r²SCAN+rVV10 was off by 0.27 eV on average (31% of their mean size), and too low in 2. On the same structures the error was 0.26 eV (30%) in HSE06-D3(BJ), 0.28 eV (33%) in rev-vdW-DF2, 0.48 eV (56%) in RPBE. Of 5 differences over 0.3 eV between those cases, r²SCAN+rVV10 had the right sign in 3, and was off by 0.45 eV (55%) on average. One reference was measured in supercritical CO₂, and one is our slope through two measured rates. No barrier of a metal precursor, or on a nitride, was checked. As a rough test of energies, one molecule's ligand exchanges in r²SCAN+rVV10 released this share of a whole cycle's measured heat, which includes the film's condensation: 72% for Al₂O₃. These checks, and any counts of repeated searches, are from calculations in our DFT code, another code. On our DFT code's structures for 81 cases, VASP's barriers and energies differed from that code's by a mean 0.016 eV in r²SCAN+rVV10 (1.4% of their mean size), by 0.009 eV or less in HSE06-D3(BJ) and RPBE (under 1%), and by 0.031 eV in rev-vdW-DF2 (3%). In the 38 quickest of 64 cases that were repeated whole, r²SCAN+rVV10's values differed by a median 0.013 eV (1%). But three of those searches ended with another path or site, and had values up to fourfold, or 1.5 eV, apart. RPBE has no dispersion term, so can put a state that dispersion binds, as it does a large adsorbed molecule, far too high. The methods' agreement is therefore also counted without it."}, {"for": ["α-cristobalite SiO₂(101) with 4.9 single silanols per nm²", "β-Si₃N₄(0001) with 6.0 NH₂ and 6.0 NH per nm²"], "about": "Plane-wave PAW DFT on slabs in VASP 6.6.1, with no zero-point terms. A learned potential proposed the structures, r²SCAN+rVV10 converged them, and any other method is a single point on those. This sort of step missed our check against measurements. Against 4 measured apparent activation energies, of silanes with silica's OH and of water with Al–CH₃, with zero-point terms added, r²SCAN+rVV10 was off by 0.27 eV on average (31% of their mean size), and too low in 2. On the same structures the error was 0.26 eV (30%) in HSE06-D3(BJ), 0.28 eV (33%) in rev-vdW-DF2, 0.48 eV (56%) in RPBE. Of 5 differences over 0.3 eV between those cases, r²SCAN+rVV10 had the right sign in 3, and was off by 0.45 eV (55%) on average. One reference was measured in supercritical CO₂, and one is our slope through two measured rates. No barrier of a metal precursor, or on a nitride, was checked. As a rough test of energies, one molecule's ligand exchanges in r²SCAN+rVV10 released this share of a whole cycle's measured heat, which includes the film's condensation: 72% for Al₂O₃. These checks, and any counts of repeated searches, are from calculations in our DFT code, another code. On our DFT code's structures for 81 cases, VASP's barriers and energies differed from that code's by a mean 0.016 eV in r²SCAN+rVV10 (1.4% of their mean size), by 0.009 eV or less in HSE06-D3(BJ) and RPBE (under 1%), and by 0.031 eV in rev-vdW-DF2 (3%). In the 38 quickest of 64 cases that were repeated whole, r²SCAN+rVV10's values differed by a median 0.013 eV (1%). But three of those searches ended with another path or site, and had values up to fourfold, or 1.5 eV, apart. RPBE has no dispersion term, so can put a state that dispersion binds, as it does a large adsorbed molecule, far too high. The methods' agreement is therefore also counted without it. A value “on a cluster” is a hybrid's on the slab, corrected to the named method on a cluster that is cut from it, and so isn't independent of that hybrid's."}], "members": [{"member": "Si(100)-(2×1), with one H on each dimer atom", "r²SCAN+rVV10": 0.83, "HSE06-D3(BJ)": 0.48, "rev-vdW-DF2": 0.69, "RPBE": 0.83, "ωB97M-V on a cluster": 0.71}, {"member": "amorphous InGaZnO₄ with 6.9 OH per nm²", "note": "Its own record lists a doubt. Its path starts with a bond already parted, so its barrier may be only a later part's. It lies at whichever site of one amorphous patch its own search chose, so a difference from another member can be that of their sites.", "r²SCAN+rVV10": -0.23, "HSE06-D3(BJ)": -0.25, "rev-vdW-DF2": -0.29, "RPBE": -0.22}, {"member": "hydroxylated monoclinic HfO₂(-111), with 2.3 terminal OH and 2.3 bridging OH per nm²", "note": "Its own record lists a doubt.", "r²SCAN+rVV10": -0.11, "HSE06-D3(BJ)": -0.17, "rev-vdW-DF2": -0.12, "RPBE": -0.01}, {"member": "hydroxylated α-Al₂O₃(0001), with 15.3 bridging OH per nm²", "r²SCAN+rVV10": -0.01, "HSE06-D3(BJ)": -0.07, "rev-vdW-DF2": 0.01, "RPBE": 0.29}, {"member": "α-cristobalite SiO₂(101) with 4.9 single silanols per nm²", "r²SCAN+rVV10": 0.02, "HSE06-D3(BJ)": -0.09, "rev-vdW-DF2": -0.05, "RPBE": 0.02}, {"member": "β-Si₃N₄(0001) with 6.0 NH₂ and 6.0 NH per nm²", "note": "In RPBE another of its products lies lower.", "r²SCAN+rVV10": 0.79, "HSE06-D3(BJ)": 0.69, "rev-vdW-DF2": 0.82, "RPBE": 1.17}], "agreement": {"margin": 0.03, "all methods but RPBE and ωB97M-V on a cluster": {"on_each_member's_sign": {"agree": 4, "disagree": 0, "too_close_to_tell": 2}, "on_each_pair's_order": {"agree": 13, "disagree": 1, "too_close_to_tell": 1}}, "all methods": {"on_each_member's_sign": {"agree": 3, "disagree": 1, "too_close_to_tell": 2}, "on_each_pair's_order": {"agree": 12, "disagree": 1, "too_close_to_tell": 2}}, "HSE06-D3(BJ) against r²SCAN+rVV10": {"on_each_member's_sign": {"agree": 4, "disagree": 0, "too_close_to_tell": 2}, "on_each_pair's_order": {"agree": 13, "disagree": 1, "too_close_to_tell": 1}, "mean_difference": -0.117, "mean_absolute_difference_as_percent_of_the_mean_size": 35.2, "mean_absolute_difference_in_changes_between_members_as_percent_of_their_mean_size": 22.9}, "rev-vdW-DF2 against r²SCAN+rVV10": {"on_each_member's_sign": {"agree": 4, "disagree": 0, "too_close_to_tell": 2}, "on_each_pair's_order": {"agree": 13, "disagree": 1, "too_close_to_tell": 1}, "mean_difference": -0.0383, "mean_absolute_difference_as_percent_of_the_mean_size": 16.6, "mean_absolute_difference_in_changes_between_members_as_percent_of_their_mean_size": 14.6}, "RPBE against r²SCAN+rVV10": {"on_each_member's_sign": {"agree": 3, "disagree": 0, "too_close_to_tell": 3}, "on_each_pair's_order": {"agree": 12, "disagree": 1, "too_close_to_tell": 2}, "mean_difference": 0.132, "mean_absolute_difference_as_percent_of_the_mean_size": 39.7, "mean_absolute_difference_in_changes_between_members_as_percent_of_their_mean_size": 36.0}}}]}